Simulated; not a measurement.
{"formula": "WO3", "space_group": "Pbcm", "property": "point defect", "of": {"defect": "O vacancy", "site": ["O", "4d", 0.4958, 0.7374, 0.25]}, "method": {"name": "r²SCAN supercell at one k-point, searched from several starting structures in PBEsol, corrected for its size, and set against HSE06's band edges, with the energies of the states that are stable or nearly so from a larger supercell of 128 atoms", "program": "VASP 6.6.1, with our DFT code for the band edges and the permittivity, and pydefect 0.10.1 for the correction", "known_error": "Seven anion vacancies' levels were 0.6 eV from measured ones on average; formation energies were 0.5 eV off for Schottky and Frenkel pairs, nearly all in halides, and a like calculation of neutral oxygen vacancies was 0.8 eV off; those tests had no larger supercell."}, "notes": ["An element's sites are numbered in the order in which the structure lists them. In such a compound of W, HSE06's gap may be too wide as well as too narrow, and the levels' depths err with it. The edges' error also passes into the formation energies of charged states, and of those with a shallow or localised carrier.", "The remaining notes are on the crystal's structure and ground state.", "A real form can lie above another if it is made at high pressure or temperature. DFT can also misrank two forms, as r²SCAN puts rutile above anatase, and hcp Co above bcc.", "The gap in r²SCAN is typically 20 to 30% too narrow, by our tests."], "caution": "Some of these results are doubtful; see the notes after them.", "values": {"host_band_gap_eV": 2.75, "stable_charges": [2, 1, 0], "further_charges_may_be_stable": true, "transition_levels": [{"charges": "+2/+1", "above_valence_band_eV": 2.73, "below_conduction_band_eV": 0.02, "kind": "shallow donor"}, {"charges": "+1/0", "above_valence_band_eV": 2.75, "below_conduction_band_eV": 0.0, "kind": "shallow donor"}], "formation_energy_with_fermi_level_at_valence_band_top_eV": {"+2": -3.74, "+1": -1.0, "0": 1.74}, "formation_energy_with_fermi_level_in_mid_gap_eV": -0.99, "growth_for_these_energies": {"favours_the_defect": "most", "chemical_potentials_from_elements_at_0_K_eV": {"O": -2.06}, "in_equilibrium_with": ["solid W₉O₂₆ (structure by analogy)"]}, "opposite_growth": {"chemical_potentials_from_elements_at_0_K_eV": {"O": -1.1}, "in_equilibrium_with": ["O₂ gas at 1000 K and 1 bar"], "adds_to_formation_energy_eV": 0.96}}, "structure": {"cell": {"a": 3.874, "b": 7.728, "c": 7.461}, "sites": [["W", "4d", 0.0495, 0.2182, 0.25], ["O", "4c", 0.9957, 0.25, 0], ["O", "4d", 0.005, 0.9905, 0.25], ["O", "4d", 0.4958, 0.7374, 0.25]], "relaxed_in": "r²SCAN", "starting_structure": "a calculated one from the Materials Project"}, "ground_state": {"method": "r²SCAN", "program": "our DFT code", "energy_above_hull_meV_per_atom": 7, "magnetic_order": "none"}, "notes_on_the_results": {"notes": ["The perfect crystal gains by a distortion that a defect or a carrier set off in another calculation, so it is probably unstable at 0 K, and these numbers are for the undistorted form.", "Charges from +2 to 0 were calculated, in a supercell of 64 atoms whose images lie 10.7 Å apart. There, at one mean-value k-point, away from Γ, VASP relaxed 19 defect structures with PBEsol, and then, with r²SCAN, the best at each charge that the defect held. A relaxation stops, often at its first step in the second functional, once it is predicted to gain under 4 meV more in the first or 8 meV in the second, and that gain is counted. One that runs out of steps may have up to 50 meV left. The size correction (after Kumagai and Oba) uses a static permittivity of 13 to over 200 by axis. Each of three sites of O had its own search through the charges. The numbers here are for the site O3, on which the defect costs least in r²SCAN, to within 0.1 eV, in mid-gap.", "Aligned by the mean electrostatic potential, HSE06's valence-band top lies 0.67 eV below r²SCAN's, and its conduction-band bottom 0.30 eV above r²SCAN's, whose gap is 1.78 eV with the supercell's settings. These values leave out spin–orbit coupling, which narrows the ground state's gap by 0.07 eV. Unless it is said below, a deep level stays put while those edges move, so its depth changes by that edge's shift.", "With r²SCAN, VASP also relaxed the states that are stable or nearly so in a larger supercell, of 128 atoms whose images lie 13.2 Å apart, and corrected them likewise. That changed their energies by −0.25 eV at +2 and −0.04 eV at +1 with the electron trapped. The results include those changes, while the structures and any other state's energy are the first cell's. Counting from the valence-band top, the first cell alone gave (+2/+1) at 2.53 eV; (+1/0) not settled. A still larger cell might move the formation energy by up to as much again, either way.", "The level (+2/+1) is shallow: no deeper state of its electron was found by a search that began in PBEsol, and a hydrogen-like model with a calculated band mass of 0.41 free-electron masses binds it by roughly 0.016 eV. The level (+1/0) is shallow: no deeper state of its electron was found by a search that began in PBEsol, and a hydrogen-like model with a calculated band mass of 0.41 free-electron masses binds it by under 0.01 eV.", "At a charge of +2, its 2 nearest W (at first 1.77 to 2.12 Å away) move by up to 0.5 Å outwards.", "No run was made at a negative charge, since the search stops where PBEsol shows no level of the defect's own for more electrons, so such a state isn't ruled out.", "The levels on the other sites are only for information, and are from r²SCAN's energies in the first supercell, counted from HSE06's valence-band top. On O2 it costs 0.01 eV more in mid-gap, and has (+2/+1) at 2.44 eV; (+1/0) not settled. On O1 it costs 0.92 eV more in mid-gap, and has (+2/+1) at 2.61 eV; (+1/0) not settled. So a lower state on another site may have been missed.", "O₂ is taken as no richer than at 1000 K and 1 bar, and all else is at 0 K. With the Fermi level less than 1.87 eV above the valence-band top its energy is below zero, so it would form until it had pushed the Fermi level back.", "The remaining notes are on the crystal's structure and ground state.", "The crystal's relaxation began in space group P2_1/c with 16 atoms in the primitive cell, and ended within 0.03 Å of the higher symmetry of space group Pbcm.", "The crystal lies 7 meV per atom above another structure of this formula, a measured one (COD 2106293) in space group P-1."]}, "run_times": {"this_property": ["Our DFT code, r²SCAN single point (16 atoms, 54 k-points): 20 s on 4 vCPUs (Intel Xeon).", "Our DFT code, r²SCAN single point (16 atoms, 192 k-points): 9 s on 16 vCPUs (AMD EPYC).", "Our DFT code, HSE06 single point with band energies (16 atoms, 54 k-points, bands at 2 k-points): 53 s on 16 vCPUs (AMD EPYC).", "Our DFT code, r²SCAN single point with band energies (16 atoms, 96 k-points, bands at 4 k-points): 15 s on 4 vCPUs (Intel Xeon).", "Our DFT code, r²SCAN DFPT Γ-point phonons, permittivity and Born charges with their ground state (16 atoms, 72 k-points, further k-points of its own for the field's response): 78 s on 16 vCPUs (AMD EPYC).", "pydefect, finite-size charge corrections, 29 runs: 2 to 8 s each on 4 vCPUs, summing to 89 s.", "Its runs, timed or not, include those on the perfect crystal, and any on an element, but not those behind its hull of competing phases."]}}